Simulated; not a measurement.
{"formula": "AgCd2GaSe2S2", "space_group": "Cm", "property": "band gap", "method": {"name": "HSE06, without phonons or spin–orbit coupling, but for the values that name the coupling", "program": "dft", "known_error": "In our tests on 80 compounds of Cu or Ag, HSE06 missed the measured gap by 0.35 eV on average, and was usually too narrow."}, "caution": "The crystal's structure or ground state is in some doubt; see the notes after the results.", "values": {"band_gap_eV": 0.98, "gap_type": "direct", "valence_top_at": "Γ", "conduction_bottom_at": "Γ", "least_direct_gap_eV": 0.98, "band_gap_with_spin_orbit_eV": 0.96}, "structure": {"cell": {"a": 14.988, "b": 4.046, "c": 7.223, "beta": 115.86}, "sites": [["Ag", "2a", 0, 0, 0], ["Cd", "2a", 0.2117, 0, 0.882], ["Cd", "2a", 0.7344, 0, 0.4397], ["Ga", "2a", 0.4801, 0, 0.4591], ["Se", "2a", 0.3009, 0, 0.2993], ["Se", "2a", 0.8032, 0, 0.8294], ["S", "2a", 0.024, 0, 0.6654], ["S", "2a", 0.5487, 0, 0.2384]], "relaxed_in": "r²SCAN+rVV10", "starting_structure": "a calculated one from the Alexandria database"}, "ground_state": {"method": "r²SCAN+rVV10", "program": "dft", "energy_above_hull_meV_per_atom": 84, "band_gap_eV": 0.4, "magnetic_order": "none"}, "notes_on_the_results": {"notes": ["The gap with spin–orbit coupling is HSE06's, less the 0.02 eV that the coupling takes from the gap in r²SCAN on this structure.", "The remaining notes are on the crystal's structure and ground state.", "Learned potentials relaxed some other structures of this formula and put them higher, and DFT didn't calculate them, so one may still be lower."]}, "run_times": {"this_property": ["HSE06 single point with band energies (8 atoms, 80 k-points, bands at 2 k-points): 35 s on 16 vCPUs (AMD EPYC).", "HSE06 single point (8 atoms, 80 k-points): 1.7 min on 16 vCPUs (AMD EPYC).", "r²SCAN single point, 2 runs (8 atoms): 12 s (48 k-points) and 19 s (200 k-points) on 4 vCPUs (AMD EPYC).", "r²SCAN single point with band energies (8 atoms, 135 k-points, bands at 204 k-points): 16 s on 16 vCPUs (AMD EPYC).", "r²SCAN single point with band energies (8 atoms, 135 k-points, bands at 5 k-points): 14 s on 4 vCPUs (AMD EPYC).", "r²SCAN+SOC single point with band energies (8 atoms, 80 k-points, with a search for the band edges over many further k-points): 32 s on 16 vCPUs (AMD EPYC).", "Together these used 52 vCPU-minutes.", "Of these, the runs added for a study of the band edges with spin–orbit coupling (methods run: r²SCAN, r²SCAN+SOC) used 16 vCPU-minutes.", "A calculation may also rest on runs that weren't added for it."]}}